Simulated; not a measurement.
{"formula": "BaSe", "space_group": "Fm-3m", "property": "relaxed structure and formation energy", "method": {"name": "r²SCAN+rVV10", "program": "dft", "known_error": "On compounds with a large volume per atom in our tests, it missed measured formation enthalpies by 0.06 eV per atom and volumes by 1.7% on average. Its competing phases and elements may have used any of our builds. Put on one zero, their energies agreed within 0.13 meV per atom in nine of ten, but about one magnetic run in fifty ended in another state."}, "notes": ["A learned potential took the relaxation's first steps, and DFT finished it. No distortion of lower symmetry was looked for, except any that an order of spins or orbitals brings, so the crystal may be unstable against one.", "The hull is built from a list of measured and predicted phases of these elements, in the same method. Most of those were relaxed by a learned potential and then loosely by DFT, which in a few left the potential's cell as it was.", "The formation energy is relative to bcc Ba and trigonal Se.", "The gap in r²SCAN+rVV10 is typically 20 to 30% too narrow, by our tests."], "values": {"formation_energy_eV_per_atom": -2.395, "energy_above_hull_meV_per_atom": 0, "cohesive_energy_eV_per_atom": 4.86, "band_gap_eV": 2.31, "gap_is_direct": false, "least_direct_gap_eV": 2.51, "density_g_per_cm3": 4.98, "volume_Å3_per_atom": 36.08, "magnetic_order": "none", "dimensions_of_bonding": 3, "is_polar": false, "nearest_neighbours_Å": {"Ba–Se": 3.3}, "neighbours": {"Ba": "6 Se at 3.30 Å [BaSe₆ octahedron]", "Se": "6 Ba at 3.30 Å"}, "lowest_mixture_of_other_formulas": [{"formula": "Ba6Se5", "space_group": "C2/m", "share_of_atoms": 0.688, "formation_energy_eV_per_atom": -2.138, "structure_is_from": "Alexandria"}, {"formula": "Ba2Se3", "space_group": "P-1", "share_of_atoms": 0.312, "formation_energy_eV_per_atom": -1.873, "structure_is_from": "Alexandria"}], "energy_above_that_mixture_meV_per_atom": -340}, "measured": ["Measured at an unlisted temperature: a = 6.600 Å (Wyckoff, Crystal Structures, volume 1, 1963; COD 9008601). The relaxed volume is 0.4% larger.", "The measured bulk modulus is 43.4 ± 2.6 GPa (quoted by Bouhemadou et al., 2006).", "The measured melting point is 2053 K (quoted by WebElements).", "The measured highest infrared-active phonon that isn't an LO mode is 100 cm⁻¹, by infrared reflection, on a single crystal (quoted by Rakesh Roshan et al., arXiv:2110.13857, 2021).", "The measured static permittivity is 10.7, from infrared reflection spectra, on a single crystal (quoted by Petousis et al., Scientific Data, 2017).", "Measured: band gap 3.58 eV.", "Measured: band gap 3.6 eV.", "Measured: cohesive energy 800 kJ/mol (heats of formation).", "Measured: cohesive energy 191 kcal/mol (298 K).", "Measured: density 5.02 g/cm³ (B1).", "Measured: density 5.02 g/cm³ (cubic, 298 K).", "Measured: formation enthalpy -89 kcal/mol (298.15 K).", "Measured: formation enthalpy -364 kJ/mol, or -1.89 eV/atom (cubic).", "Measured: formation enthalpy -364 kJ/mol (cubic).", "Measured: smallest direct gap 3.66 eV (NaCl type, single crystal, 2 K, direct gap at X point).", "Measured: smallest direct gap 3.66 eV (NaCl structure, 2 K, at X).", "Measured: volume 35.94 Å³/atom (diffraction)."], "structure": {"cell": {"a": 6.609}, "sites": [["Ba", "4a", 0, 0, 0], ["Se", "4b", 0.5, 0.5, 0.5]], "relaxed_in": "r²SCAN+rVV10", "before_relaxation": {"source": "a measured one from the Crystallography Open Database", "space_group": "Fm-3m", "cell": {"a": 6.6}, "sites": [["Ba", "4a", 0, 0, 0], ["Se", "4b", 0.5, 0.5, 0.5]]}}, "notes_on_the_results": {"notes": ["Through its 6 Se, Ba shares edges with 12 Ba, and corners with 6 Ba (Ba–Se–Ba 180°).", "Learned potentials relaxed some other structures of this formula and put them higher, and DFT didn't calculate them. The nearest are in space groups Pm-3m and P6_3/mmc, and are estimated to lie about 155 and 175 meV per atom higher.", "The relaxed crystal is itself among the listed phases, one from the Materials Project, and the Materials Project or the COD lists a sample in its space group.", "No moments survive from a start with parallel spins.", "The band gap is indirect, from Γ to X. The least direct gap lies at X."]}, "run_times": {"relaxation_and_ground_state": ["r²SCAN+rVV10 single point (2 atoms, 5×5×5 k-mesh, spin-polarised): 4 s on 4 vCPUs (Intel Xeon 6975P-C).", "r²SCAN+rVV10 relaxation, 2 runs (2 atoms): 5 s (5×5×5 k-mesh, 4 steps) and 6 s (8×8×8 k-mesh, 3 steps) on 4 vCPUs (Intel Xeon 6975P-C).", "r²SCAN+rVV10 single point with band energies, 3 runs (2 atoms, 5×5×5 k-mesh): from 2 s (bands at 11 k-points) to 5 s (bands at 47 k-points) on 4 vCPUs, summing to 11 s.", "Together these used 1.7 vCPU-minutes."]}}